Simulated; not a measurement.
{"material": "amorphous SiO₂/largely crystalline HfO₂ with an oxide layer of 50% Ge and 50% Y", "family": "dipole layers between amorphous silica and largely crystalline hafnia", "design": {"dopant": "Y", "codopant": "Ge", "share": 50}, "added_cations_1e14_per_cm2": {"Ge": 3.63, "Y": 3.63}, "method": "Learned potentials made this structure. NEP89 quenched the two films, and PET-MAD relaxed them, and then, with every mass set to 25 u, melted the middle of the stack at 5000 K, held it at 3200 K for 4.5 ps, cooled it to 1400 K in 9 ps and then to 100 K, and relaxed it. r²SCAN at 500 eV (PAW, Γ point, dipole correction) then relaxed it for up to 12 steps, towards 0.12 eV/Å. Atoms tagged 0 stayed where the potentials put them, and those tagged 2 moved as one body. The undoped stacks' and crystalline oxides' values were calculated beforehand in the DFT code, with the same PAW files. A threshold shift is the vacuum step of a blank, which is the same stack with a layer of HfO₂, less this stack's.", "check_against_measurements": "This method missed its check: for six elements, differences between mean shifts were 0.32 V off, where 0.25 was allowed and predicting no change gives 0.44. That supports a large change's direction, and not its size. The other quantities are unchecked. No measured shift was compared for Ge. Measured with Y alone, in other stacks: −0.14 V for 0.1 nm of its oxide, and −0.22 V for 0.7 nm (Zheng et al., IEEE Transactions on Electron Devices, 2022).", "limits": "There is no silicon channel, gate metal or fixed charge, and the layer was put at the interface by hand. The potentials have no explicit long-range electrostatics. PET-MAD's energies favour large dipoles more than r²SCAN's do, so it probably exaggerates differences between layers. The slab's free faces can set its gap. The melt's height is fixed by an assumed volume for each oxide, which the added thickness mostly repeats.", "note": "This is one small glass. Its step scatters from glass to glass by 0.6 to 1.2 V, depending on the layer, so only the mean of many is a prediction. A state's shares are as the DFT code divides it among the atoms, and another division would give other shares.", "zero_of_the_shifts": "The blank only adds HfO₂ to HfO₂, which should shift nothing, yet its vacuum step lies 0.26 ± 0.05 V from that of the stack with no layer, for an unknown cause. So the zero of these shifts is unsure by about that much, and those from the blank were mostly more negative than the measured ones. This layer's mean shift is negative from the blank and positive from the stack with no layer, so the calculation doesn't show which way it moves a threshold.", "threshold_shift_of_all_cells_V": {"mean": -0.162, "standard_error": 0.073, "cells": 127, "mean_from_the_stack_with_no_layer": 0.098}, "r2SCAN": {"vacuum_step_hafnia_less_silica_eV": -0.992, "slab_gap_eV": 4.359, "highest_filled_state_shares": {"Si": 0.0, "O": 0.95, "Hf": 0.05, "Y": 0.0, "Ge": 0.0}, "lowest_empty_state_shares": {"Si": 0.03, "O": 0.56, "Hf": 0.2, "Y": 0.04, "Ge": 0.18}, "threshold_shift_V": -0.874, "largest_force_left_eV_per_angstrom": 0.106, "dopants": {"Ge": {"effective_coordination_number": 4.17, "oxygen_bond_angstrom": 1.783, "share_of_its_oxygens_on_Si": 0.13, "share_of_its_oxygens_on_Hf": 0.67}, "Y": {"effective_coordination_number": 5.18, "oxygen_bond_angstrom": 2.267, "share_of_its_oxygens_on_Si": 0.53, "share_of_its_oxygens_on_Hf": 0.35}}, "Si_O_Si_bridges": 44, "oxygens_on_one_Si": 8, "O_O_bonds": 0}, "structure_from_the_learned_potentials": {"cell_angstrom": [10.5, 10.5, 29.0], "elements": "Si O O O O Si O Si O O O O O O O O Si O O O O Si Si O Si Si Si Si O O O O O O O O O Si O O O Si Si O O O Si O Si Si Si Si O O Si O O O O O O O Si Si O O Si Si O Si O O O O O O O Hf O O O O O O Hf Hf Hf Hf Hf Hf Hf O O Hf Hf Hf Hf Hf Hf Hf Hf Hf Hf O O O O O Hf O O O Hf O O Hf O O O O O O O O O O O O O Hf O O Hf O O O O O Hf O O O O O O O Y O O Y O O O Ge Ge O O O O O Y Ge Ge O O Y", "tags": "0000011001100101111111111000100010000001101111100111010010010100111111102211121211121211122221211111122122122111212211122212221222112222111221121111111111111111111111", "positions_angstrom": [[9.438, 1.567, 7.234], [3.667, 6.087, 7.394], [10.252, 8.343, 5.614], [7.912, 2.169, 7.387], [0.241, 3.894, 8.516], [2.432, 8.401, 12.501], [5.14, 3.467, 13.383], [0.986, 3.529, 7.142], [6.335, 0.138, 7.149], [5.822, 7.882, 11.796], [3.165, 2.02, 12.882], [3.45, 8.221, 8.917], [4.907, 9.695, 5.257], [9.016, 1.928, 13.376], [9.073, 8.654, 8.113], [9.216, 4.387, 10.733], [1.924, 5.738, 11.828], [5.829, 0.655, 11.614], [1.051, 5.39, 10.486], [1.705, 1.659, 10.76], [0.836, 0.825, 13.112], [6.283, 7.036, 10.502], [6.388, 4.091, 14.172], [2.532, 7.224, 11.405], [10.257, 4.994, 9.621], [6.342, 1.71, 7.504], [2.511, 9.424, 8.327], [1.383, 8.343, 5.817], [0.882, 8.56, 12.924], [2.467, 2.821, 7.265], [5.47, 8.047, 7.197], [5.261, 2.635, 6.688], [7.629, 4.425, 13.056], [9.355, 0.16, 6.454], [1.267, 4.969, 6.468], [10.402, 2.577, 6.378], [9.43, 6.233, 8.854], [3.481, 10.419, 5.669], [10.253, 1.352, 8.628], [1.547, 10.105, 9.431], [5.256, 6.475, 9.416], [2.72, 5.62, 6.147], [3.967, 3.316, 12.275], [7.167, 2.894, 10.957], [5.926, 1.686, 9.057], [2.89, 9.991, 12.066], [9.782, 0.736, 12.612], [7.583, 8.795, 5.869], [6.082, 9.27, 6.334], [5.886, 1.926, 10.643], [2.148, 0.998, 12.19], [8.996, 7.709, 9.399], [2.229, 6.995, 5.384], [9.87, 0.7, 10.979], [9.071, 9.065, 6.525], [2.196, 9.582, 5.099], [9.111, 9.773, 12.854], [1.453, 8.596, 7.423], [3.56, 4.339, 5.481], [7.428, 7.844, 9.744], [3.37, 10.364, 7.309], [9.783, 8.104, 10.788], [4.518, 7.212, 8.206], [3.714, 2.834, 6.168], [8.703, 10.152, 15.634], [6.959, 5.69, 11.148], [9.851, 8.382, 12.414], [7.772, 4.28, 11.418], [3.133, 4.651, 12.004], [0.575, 0.84, 9.893], [4.59, 2.889, 10.86], [3.457, 1.497, 5.238], [0.314, 9.822, 21.875], [3.818, 2.048, 22.083], [0.366, 3.227, 18.385], [5.564, 0.672, 20.108], [7.259, 1.055, 18.238], [7.316, 0.576, 23.464], [5.59, 3.444, 20.29], [7.312, 9.821, 21.876], [3.901, 3.58, 18.298], [5.5, 8.653, 19.88], [7.189, 6.454, 18.439], [5.564, 6.982, 23.894], [7.321, 4.868, 19.818], [3.816, 0.574, 23.462], [8.998, 2.209, 18.564], [7.378, 10.129, 19.756], [1.896, 7.349, 18.239], [2.065, 8.413, 22.359], [9.065, 3.166, 22.379], [9.063, 4.54, 23.848], [2.066, 1.726, 23.899], [9.12, 7.323, 18.505], [5.565, 8.412, 22.359], [0.268, 9.973, 19.759], [3.773, 4.931, 19.803], [5.622, 2.193, 18.727], [7.51, 8.707, 16.2], [3.735, 10.076, 19.649], [2.254, 2.309, 18.465], [7.314, 5.832, 23.474], [3.814, 5.833, 23.473], [9.104, 5.908, 19.997], [9.064, 6.981, 23.894], [5.563, 9.787, 23.826], [9.171, 7.23, 13.307], [2.063, 4.54, 23.848], [5.566, 3.164, 22.38], [3.904, 10.055, 15.239], [1.006, 9.925, 15.687], [9.688, 4.437, 14.964], [0.314, 5.832, 23.472], [2.138, 8.698, 20.146], [3.813, 4.572, 21.894], [0.316, 0.576, 23.462], [9.529, 2.044, 16.246], [8.844, 7.291, 16.305], [0.269, 8.576, 18.305], [0.314, 4.574, 21.893], [5.564, 4.54, 23.848], [7.315, 4.574, 21.893], [2.077, 1.607, 16.588], [0.315, 2.05, 22.084], [9.068, 9.785, 23.827], [2.064, 6.982, 23.892], [2.131, 3.49, 20.256], [3.815, 7.296, 22.077], [0.314, 7.295, 22.076], [9.065, 8.411, 22.359], [5.523, 5.967, 20.096], [0.223, 6.044, 18.045], [2.067, 3.164, 22.379], [9.066, 1.724, 23.901], [7.314, 7.295, 22.076], [7.317, 2.05, 22.085], [9.046, 3.427, 20.232], [5.689, 8.155, 17.123], [0.324, 4.755, 19.735], [5.568, 1.725, 23.901], [2.066, 9.787, 23.828], [2.029, 7.018, 16.222], [9.08, 8.645, 20.262], [3.81, 9.821, 21.874], [4.012, 1.04, 18.221], [5.993, 5.54, 14.739], [0.143, 6.312, 15.048], [7.317, 3.534, 18.305], [6.336, 8.55, 14.499], [7.048, 6.815, 13.359], [7.142, 3.043, 15.146], [10.324, 0.588, 18.025], [1.975, 0.736, 19.742], [2.617, 10.473, 16.328], [5.592, 7.257, 18.713], [3.561, 8.083, 13.592], [9.063, 0.761, 20.072], [1.17, 5.828, 13.218], [7.892, 9.021, 18.153], [3.953, 6.613, 18.268], [4.03, 7.785, 15.747], [10.144, 0.334, 16.297], [8.905, 2.935, 14.854], [2.986, 9.239, 17.666], [2.02, 5.961, 19.802], [5.099, 9.748, 13.074]]}, "structure_after_r2SCAN": {"cell_angstrom": [10.5, 10.5, 29.0], "elements": "Si O O O O Si O Si O O O O O O O O Si O O O O Si Si O Si Si Si Si O O O O O O O O O Si O O O Si Si O O O Si O Si Si Si Si O O Si O O O O O O O Si Si O O Si Si O Si O O O O O O O Hf O O O O O O Hf Hf Hf Hf Hf Hf Hf O O Hf Hf Hf Hf Hf Hf Hf Hf Hf Hf O O O O O Hf O O O Hf O O Hf O O O O O O O O O O O O O Hf O O Hf O O O O O Hf O O O O O O O Y O O Y O O O Ge Ge O O O O O Y Ge Ge O O Y", "tags": "0000011001100101111111111000100010000001101111100111010010010100111111102211121211121211122221211111122122122111212211122212221222112222111221121111111111111111111111", "positions_angstrom": [[9.438, 1.567, 7.234], [3.667, 6.087, 7.394], [10.252, 8.343, 5.614], [7.912, 2.169, 7.387], [0.241, 3.894, 8.516], [2.477, 8.416, 12.492], [5.122, 3.443, 13.422], [0.986, 3.529, 7.142], [6.335, 0.138, 7.149], [5.857, 7.77, 11.792], [3.069, 2.093, 12.913], [3.45, 8.221, 8.917], [4.907, 9.695, 5.257], [8.932, 1.846, 13.292], [9.073, 8.654, 8.113], [9.268, 4.357, 10.74], [1.997, 5.757, 11.762], [5.884, 0.597, 11.579], [1.093, 5.408, 10.443], [1.671, 1.658, 10.778], [0.781, 0.802, 13.107], [6.305, 6.967, 10.476], [6.406, 4.037, 14.176], [2.575, 7.257, 11.368], [10.276, 5.003, 9.617], [6.342, 1.71, 7.504], [2.511, 9.424, 8.327], [1.383, 8.343, 5.817], [0.915, 8.557, 12.867], [2.467, 2.821, 7.265], [5.47, 8.047, 7.197], [5.261, 2.635, 6.688], [7.61, 4.356, 13.017], [9.355, 0.16, 6.454], [1.267, 4.969, 6.468], [10.402, 2.577, 6.378], [9.43, 6.233, 8.854], [3.481, 10.419, 5.669], [10.253, 1.352, 8.628], [1.56, 10.11, 9.428], [5.255, 6.447, 9.396], [2.72, 5.62, 6.147], [3.963, 3.312, 12.289], [7.204, 2.832, 10.906], [5.892, 1.68, 9.042], [2.904, 10.026, 12.096], [9.74, 0.656, 12.567], [7.583, 8.795, 5.869], [6.082, 9.27, 6.334], [5.902, 1.879, 10.634], [2.121, 1.006, 12.214], [9.002, 7.704, 9.387], [2.229, 6.995, 5.384], [9.856, 0.649, 10.943], [9.071, 9.065, 6.525], [2.196, 9.582, 5.099], [9.089, 9.683, 12.772], [1.453, 8.596, 7.423], [3.56, 4.339, 5.481], [7.439, 7.813, 9.744], [3.37, 10.364, 7.309], [9.837, 8.09, 10.733], [4.518, 7.212, 8.206], [3.714, 2.834, 6.168], [9.141, 9.988, 15.46], [6.995, 5.606, 11.069], [9.899, 8.321, 12.362], [7.805, 4.21, 11.379], [3.229, 4.69, 11.929], [0.572, 0.829, 9.889], [4.609, 2.821, 10.908], [3.457, 1.497, 5.238], [0.673, 9.688, 21.658], [4.177, 1.914, 21.866], [0.724, 3.107, 18.156], [5.911, 0.552, 19.884], [7.61, 0.92, 18.021], [7.676, 0.442, 23.247], [5.943, 3.309, 20.059], [7.672, 9.687, 21.66], [4.238, 3.447, 18.076], [5.848, 8.517, 19.704], [7.532, 6.322, 18.271], [5.924, 6.848, 23.678], [7.669, 4.725, 19.61], [4.175, 0.44, 23.246], [9.352, 2.07, 18.345], [7.729, 10.017, 19.557], [2.227, 7.211, 18.04], [2.424, 8.279, 22.143], [9.425, 3.032, 22.162], [9.423, 4.406, 23.632], [2.426, 1.592, 23.682], [9.444, 7.205, 18.327], [5.925, 8.278, 22.142], [0.627, 9.845, 19.545], [4.122, 4.794, 19.589], [5.973, 2.057, 18.494], [7.831, 8.64, 16.029], [4.084, 9.94, 19.446], [2.601, 2.177, 18.261], [7.674, 5.698, 23.257], [4.174, 5.699, 23.256], [9.458, 5.777, 19.799], [9.424, 6.847, 23.678], [5.923, 9.653, 23.61], [9.256, 7.124, 13.209], [2.422, 4.406, 23.631], [5.926, 3.03, 22.163], [4.349, 10.0, 15.13], [1.421, 9.79, 15.494], [9.744, 4.345, 14.843], [0.674, 5.698, 23.256], [2.49, 8.566, 19.944], [4.172, 4.438, 21.677], [0.675, 0.442, 23.246], [9.763, 1.92, 16.067], [9.102, 7.175, 16.148], [0.61, 8.442, 18.102], [0.673, 4.44, 21.676], [5.924, 4.406, 23.631], [7.675, 4.44, 21.676], [2.396, 1.474, 16.382], [0.675, 1.916, 21.867], [9.427, 9.651, 23.611], [2.423, 6.848, 23.676], [2.484, 3.351, 20.037], [4.175, 7.162, 21.861], [0.673, 7.161, 21.859], [9.425, 8.277, 22.143], [5.863, 5.829, 19.912], [0.527, 5.91, 17.802], [2.426, 3.03, 22.162], [9.425, 1.59, 23.684], [7.674, 7.161, 21.86], [7.676, 1.916, 21.868], [9.409, 3.295, 20.012], [6.028, 8.028, 16.963], [0.66, 4.616, 19.516], [5.927, 1.591, 23.685], [2.426, 9.653, 23.611], [2.371, 6.826, 16.065], [9.431, 8.522, 20.052], [4.17, 9.687, 21.658], [4.354, 0.895, 17.993], [6.03, 5.511, 14.732], [0.358, 6.144, 15.062], [7.684, 3.404, 18.092], [6.554, 8.442, 14.398], [7.169, 6.708, 13.276], [7.198, 2.979, 15.116], [10.71, 0.474, 17.805], [2.336, 0.603, 19.535], [3.015, 10.346, 16.169], [5.933, 7.123, 18.536], [3.619, 8.071, 13.559], [9.427, 0.63, 19.852], [1.259, 5.802, 13.159], [8.226, 8.906, 17.967], [4.304, 6.463, 18.064], [4.397, 7.511, 15.59], [10.566, 0.248, 16.067], [8.966, 2.841, 14.778], [3.329, 9.09, 17.492], [2.352, 5.816, 19.579], [5.223, 9.674, 13.051]]}, "run_times": ["melt and quench of 2 cells with the learned potential PET-MAD, 64 runs (166 atoms): 2,985 to 5,822 s each on 4 vCPUs (AMD EPYC, Intel Xeon).", "r²SCAN relaxation, 128 runs (166 atoms): 103 to 894 s each on 16 vCPUs (AMD EPYC, Intel Xeon).", "HSE06 single point, 4 runs (166 atoms): 470 to 863 s each on 16 vCPUs (AMD EPYC, Intel Xeon)."]}